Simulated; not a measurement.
{"formula": "Ba2Si", "space_group": "P-62m", "property": "orbital make-up of the electronic states", "method": {"name": "r²SCAN, with Löwdin's projections of the states", "program": "our DFT code", "known_error": "In our tests on 61 crystals, our DFT code and VASP agreed within 0.05 eV on a centre and 1 point on a share nine times in ten, but another choice of orbitals often changes a share by 10 to 60% of itself, and typically moves a centre by 0.1 eV, or by 0.3 for an early metal's d and 0.7 for a metal's p."}, "notes": ["Our DFT code projects the states on free atoms' orbitals, made orthogonal by Löwdin's method, and our own script averages over energy, so counts and shares are approximate.", "A shell's centre is the mean energy of the middle 80% of its filled states, over all its element's atoms, and its marks are the means around their 10% and 90% points. Its count includes its share of the bonds, so a formally empty shell has one too.", "Energies are from the Fermi level, and states are counted down to −17 eV. A shell may have gaps between its marks, so its centre is a mean and needn't be a level. Weight in a distant band can pull a mark far out, and the centre too.", "Densities of states are of both spins, and are converged to about 5%, except beside narrow peaks and in dips. Those at the Fermi level are averaged over about 0.1 eV, so beside a steep edge they take in its tail.", "The rest of the states lies in shells that aren't named, such as most elements' outer s, or in no orbital, as between the atoms. Most metals' empty p shells aren't projected on, so their neighbours' counts and shares take in part of that weight.", "The empty d shell of Ba is projected on for the shares, and not for the counts.", "The d shell of Ba is wide enough to take in part of the neighbours' states, so its weight at the Fermi level can be too high.", "These states are calculated without spin–orbit coupling, which would split Ba 5p."], "caution": "The crystal's structure or ground state is in some doubt; see the notes after the results.", "structure": {"cell": {"a": 8.743, "c": 5.197}, "sites": [["Ba", "3f", 0.4089, 0, 0], ["Ba", "3g", 0.7378, 0, 0.5], ["Si", "1a", 0, 0, 0], ["Si", "2d", "1/3", "2/3", 0.5]], "relaxed_in": "r²SCAN", "starting_structure": "a calculated one from the Alexandria database"}, "values": {"filled_shells": {"Ba 5p": {"electrons_per_atom": 6.0, "centre_eV": -14.23, "lower_mark_eV": -14.7, "upper_mark_eV": -13.8}, "Si 3p": {"electrons_per_atom": 4.3, "centre_eV": -1.09, "lower_mark_eV": -2.1, "upper_mark_eV": -0.5}}, "states_at_the_fermi_level_per_eV_per_atom": 0.02, "mean_states_per_eV_per_atom_in_ranges_from_the_fermi_level": {"−1.5 to 0 eV": 0.96, "−0.3 to 0 eV": 0.056, "0 to 0.3 eV": 0.075, "0 to 1.5 eV": 0.98}, "shares_at_the_fermi_level_percent": {"Ba 5d": 45, "Si 3p": 43, "the rest": 12}, "states_at_the_fermi_level_per_eV_per_atom_of_its_element": {"Ba 5d": 0.013, "Si 3p": 0.025}}, "ground_state": {"method": "r²SCAN", "program": "our DFT code", "energy_above_hull_meV_per_atom": 34, "magnetic_order": "none"}, "notes_on_the_results": {"notes": ["Within 1.5 eV of the Fermi level the density of states, per eV and atom and averaged over about 0.1 eV, is highest (1.80) at −0.85 eV. It stays above half of that from −1.33 to −0.43 eV. Within 1.5 eV of the Fermi level it is lowest (0.014) at −0.05 eV.", "The remaining notes are on the crystal's structure and ground state.", "The crystal lies 34 meV per atom above another structure of this formula, one from the Materials Project in space group Pnma.", "The ground state's bands, in r²SCAN, touch or overlap only slightly, and that functional can close a real gap."]}, "run_times": {"this_property": ["Our DFT code, r²SCAN single point with density of states, 2 runs (9 atoms, 96 k-points, 1,053-point k-mesh for the density of states): 37 to 47 s each on 16 vCPUs (Intel Xeon).", "Of these, the runs added for the analysis of the shells (methods run: r²SCAN) used 9.9 vCPU-minutes.", "Of these, the runs added for the analysis of the Fermi level (methods run: r²SCAN) used 13 vCPU-minutes.", "A calculation may also rest on runs that weren't added for it."]}}